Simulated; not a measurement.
{"formula": "SrCaNF", "space_group": "R3m", "property": "electronic permittivity and Born charges", "method": {"name": "HSE06 perturbation theory, with the ions held, on the structure from r²SCAN", "program": "dft", "known_error": "In our tests of HSE06 on 19 crystals without moments, the electronic permittivity was typically 2% from the measured one, and at worst 35% too low."}, "notes": ["The indices and the reflectance, at normal incidence, hold well below the gap and above the vibrations, and the polarisability is by Clausius and Mossotti's relation. A single permittivity is a mean over directions, and the single index and the reflectance follow from the mean electronic permittivity. The principal indices are listed lowest first, and the birefringence is their spread.", "Tensors have x along a and y in the plane of a and b, and a Born tensor is that of the atom at its site's listed position, with a row for each direction of the field.", "The structure's stability wasn't tested in HSE06.", "The remaining notes are on the crystal's structure and ground state.", "The gap in r²SCAN is typically 20 to 30% too narrow, by our tests."], "caution": "Some of these results are doubtful; see the notes after them.", "values": {"electronic_permittivity": 3.93, "refractive_index": 1.98, "principal_refractive_indices": [1.823, 2.056, 2.056], "birefringence": 0.233, "reflectance_below_the_gap": 0.108, "electronic_polarisability_Å3_per_formula_unit": 8.06, "electronic_permittivity_tensor": [[4.23, 0, 0], [0, 4.23, 0], [0, 0, 3.32]], "born_charges_e": [{"site": "Sr", "mean": 2.15, "tensor": [[2.29, 0, 0], [0, 2.29, 0], [0, 0, 1.88]]}, {"site": "Ca", "mean": 2.15, "tensor": [[2.28, 0, 0], [0, 2.28, 0], [0, 0, 1.88]]}, {"site": "N", "mean": -2.84, "tensor": [[-3.35, 0, 0], [0, -3.35, 0], [0, 0, -1.83]]}, {"site": "F", "mean": -1.46, "tensor": [[-1.22, 0, 0], [0, -1.22, 0], [0, 0, -1.94]]}]}, "structure": {"cell": {"a": 3.575, "c": 18.539}, "sites": [["Sr", "3a", 0, 0, 0], ["Ca", "3a", 0, 0, 0.1896], ["N", "3a", 0, 0, 0.5899], ["F", "3a", 0, 0, 0.7687]], "relaxed_in": "r²SCAN", "starting_structure": "a calculated one from the Alexandria database"}, "ground_state": {"method": "r²SCAN", "program": "dft", "energy_above_hull_meV_per_atom": 72, "magnetic_order": "none"}, "notes_on_the_results": {"notes": ["Those differ slightly, which adds to the error of any difference between the runs, and can by itself fail a check.", "The field's first k-mesh was too coarse, so HSE06's response is from a finer one."]}, "run_times": {"this_property": ["HSE06 single point (4 atoms, 64 k-points): 6 s on 16 vCPUs (Intel Xeon).", "HSE06 DFPT permittivity and Born charges with their ground state (4 atoms, 64 k-points): 1.9 min on 16 vCPUs (Intel Xeon).", "HSE06 DFPT permittivity and Born charges with their ground state (4 atoms, 256 k-points, further k-points of its own for the field's response): 54 s on 16 vCPUs (Intel Xeon).", "Together these used 47 vCPU-minutes."]}}